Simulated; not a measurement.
{"material": "amorphous SiO₂/largely crystalline HfO₂ with an oxide layer of Li, at 3.6×10¹⁴ cations/cm²", "family": "thinner and thicker dipole layers between amorphous silica and largely crystalline hafnia", "design": {"dopant": "Li", "codopant": null, "share": 50, "cations": 4}, "added_cations_1e14_per_cm2": {"Li": 3.63}, "method": "Learned potentials made this structure. NEP89 quenched the two films, and PET-MAD relaxed them, and then, with every mass set to 25 u, melted the middle of the stack at 5000 K, held it at 3200 K for 4.5 ps, cooled it to 1400 K in 9 ps and then to 100 K, and relaxed it. r²SCAN at 500 eV (PAW, Γ point, dipole correction) then relaxed it for up to 12 steps, towards 0.12 eV/Å. Atoms tagged 0 stayed where the potentials put them, and those tagged 2 moved as one body. The undoped stacks' and crystalline oxides' values were calculated beforehand in the DFT code, with the same PAW files. A threshold shift is the vacuum step of a blank, which is the same stack with a layer of HfO₂, less this stack's. The blank's layer has as many cations as this one. What HSE06 adds to the blank is taken from a blank with eight. No cell was tested for whether bonds still join the silica to the hafnia.", "check_against_measurements": "At this dose the method failed its check. With La, Al and Y, mean shifts from the blank were 0.165 V off, where predicting no shift gives 0.166, though the three came out in the measured order. From the stack with no layer, which wasn't the check's zero, they were 0.05 V off. The measured values were interpolated or scaled from other doses, and the other elements and quantities are unchecked at this one. No measured shift was compared for Li.", "limits": "There is no silicon channel, gate metal or fixed charge, and the layer was put at the interface by hand. The potentials have no explicit long-range electrostatics. PET-MAD's energies favour large dipoles more than r²SCAN's do, so it probably exaggerates differences between layers. The slab's free faces can set its gap. The melt's height is fixed by an assumed volume for each oxide, which the added thickness mostly repeats.", "note": "This is one small glass. Its step scatters from glass to glass by 0.6 to 1.2 V, depending on the layer, so only the mean of many is a prediction. A state's shares are as the DFT code divides it among the atoms, and another division would give other shares.", "zero_of_the_shifts": "The blank only adds HfO₂ to HfO₂, which should shift nothing, yet its vacuum step lies 0.21 ± 0.05 V from that of the stack with no layer, for an unknown cause. So the zero of these shifts is unsure by about that much, and those from the blank were mostly more negative than the measured ones.", "threshold_shift_of_all_cells_V": {"mean": -0.721, "standard_error": 0.085, "cells": 127, "mean_from_the_stack_with_no_layer": -0.509}, "r2SCAN": {"vacuum_step_hafnia_less_silica_eV": -0.953, "slab_gap_eV": 4.585, "highest_filled_state_shares": {"Si": 0.0, "O": 0.95, "Hf": 0.05, "Li": 0.0}, "lowest_empty_state_shares": {"Si": 0.0, "O": 0.4, "Hf": 0.6, "Li": 0.0}, "threshold_shift_V": -0.606, "largest_force_left_eV_per_angstrom": 0.065, "dopants": {"Li": {"effective_coordination_number": 2.31, "oxygen_bond_angstrom": 1.892, "share_of_its_oxygens_on_Si": 0.5, "share_of_its_oxygens_on_Hf": 0.62}}, "Si_O_Si_bridges": 45, "oxygens_on_one_Si": 6, "O_O_bonds": 0}, "structure_from_the_learned_potentials": {"cell_angstrom": [10.5, 10.5, 27.0], "elements": "Si O Si O Si O Si Si O O O Si O Si O O O Si O O O O Si O Si O O O O Si O O O O O O Si Si Si Si Si O O O O O Si O O O O O O O O O Si O O O Si Si O O O Si O Si O O Si Si O O Hf Hf O O Hf O Hf O O O O Hf Hf O Hf O Hf O O Hf O O O O O Hf O Hf O O O O Hf O O O O Hf O O Hf O O Hf Hf O O Hf O Hf Hf O Hf O O O Hf O O O Hf O O O O O O Hf Hf O Li Li O Li O Li", "tags": "010100001111110111111101100110010010111010000111100000100001010011010010121221122121122112221112211121211111221211112211122212121221221222121222111111", "positions_angstrom": [[3.743, 9.258, 7.244], [5.45, 3.781, 10.799], [0.996, 9.025, 6.403], [3.803, 1.803, 10.805], [5.669, 6.847, 7.41], [3.729, 0.395, 7.458], [1.188, 6.043, 6.083], [9.689, 3.949, 5.852], [6.285, 9.946, 11.083], [2.298, 8.456, 13.356], [9.032, 4.476, 12.21], [8.726, 1.331, 9.296], [1.798, 6.835, 9.813], [1.855, 5.277, 10.392], [6.398, 7.084, 8.835], [1.895, 5.257, 11.96], [4.744, 2.751, 13.08], [7.785, 5.535, 12.352], [0.41, 4.665, 9.853], [8.819, 0.191, 10.431], [8.386, 9.371, 12.717], [2.136, 2.31, 12.722], [3.985, 4.706, 6.205], [9.977, 2.138, 12.531], [3.631, 1.723, 12.455], [5.349, 4.508, 5.279], [6.988, 3.467, 7.113], [8.904, 2.72, 10.136], [3.824, 0.21, 12.923], [10.188, 5.199, 8.518], [9.614, 4.097, 7.479], [0.791, 10.45, 12.572], [8.946, 6.193, 8.802], [3.477, 3.138, 6.443], [0.091, 7.907, 12.075], [4.702, 2.614, 8.525], [5.991, 3.433, 12.297], [7.791, 9.602, 11.088], [4.205, 3.182, 9.95], [4.295, 1.884, 7.14], [8.829, 2.91, 11.746], [2.595, 9.152, 6.095], [4.532, 5.652, 7.455], [8.241, 4.316, 5.147], [0.747, 9.041, 8.013], [3.038, 4.289, 9.774], [9.373, 8.088, 13.132], [8.265, 8.231, 10.335], [9.999, 8.403, 14.558], [8.18, 1.117, 6.108], [0.695, 7.567, 5.736], [9.844, 1.242, 8.118], [0.072, 10.287, 5.915], [0.232, 5.026, 5.266], [1.768, 9.237, 10.609], [2.716, 5.594, 5.68], [6.854, 4.629, 5.961], [5.634, 1.477, 6.328], [7.288, 1.22, 8.519], [7.32, 2.489, 12.21], [9.772, 1.103, 6.466], [0.795, 1.447, 13.135], [5.046, 8.304, 6.908], [3.22, 8.6, 8.637], [7.323, 5.89, 10.868], [7.755, 6.864, 9.667], [6.85, 6.189, 6.471], [1.748, 8.354, 9.237], [0.929, 5.877, 7.694], [10.278, 2.436, 5.668], [1.331, 9.003, 12.152], [7.044, 1.832, 7.023], [9.063, 0.253, 15.939], [2.746, 3.19, 19.841], [5.358, 1.762, 16.353], [1.497, 6.682, 21.427], [5.6, 4.936, 21.851], [5.896, 8.737, 14.086], [2.887, 10.184, 17.598], [0.35, 4.932, 21.853], [1.497, 3.184, 21.427], [4.106, 1.447, 18.158], [7.995, 3.183, 19.841], [6.851, 1.207, 17.705], [0.838, 1.47, 14.709], [9.409, 8.432, 20.323], [6.747, 3.184, 21.428], [3.476, 7.423, 15.46], [2.802, 3.102, 17.63], [0.353, 8.432, 21.847], [4.159, 8.436, 20.323], [5.274, 10.186, 20.037], [3.716, 4.941, 18.104], [1.315, 7.629, 15.29], [1.608, 1.252, 17.628], [0.352, 1.434, 21.85], [7.994, 6.687, 19.84], [9.344, 1.495, 18.22], [8.759, 6.3, 15.908], [7.46, 9.81, 14.751], [2.793, 4.937, 21.799], [7.973, 6.888, 17.545], [0.023, 6.68, 20.037], [6.432, 0.902, 14.875], [1.587, 9.205, 16.48], [8.968, 4.985, 18.145], [8.235, 10.226, 17.712], [0.745, 5.661, 14.491], [0.025, 3.184, 20.037], [2.744, 10.183, 19.839], [9.176, 8.431, 18.247], [9.41, 4.932, 20.324], [9.159, 3.212, 16.088], [6.075, 6.519, 17.243], [0.02, 1.693, 16.45], [1.036, 3.589, 16.87], [8.044, 1.438, 21.799], [1.496, 10.182, 21.424], [4.081, 9.234, 14.346], [1.044, 6.484, 16.913], [7.26, 8.904, 16.539], [9.41, 1.435, 20.323], [5.602, 1.434, 21.852], [6.746, 6.685, 21.426], [7.906, 3.115, 17.69], [2.794, 8.434, 21.798], [4.196, 6.696, 17.229], [2.794, 1.436, 21.792], [8.433, 6.777, 13.12], [8.041, 4.935, 21.796], [4.159, 4.935, 20.324], [6.303, 3.497, 16.728], [8.045, 8.435, 21.799], [7.994, 10.186, 19.842], [10.281, 5.05, 16.145], [5.273, 3.185, 20.039], [2.744, 6.685, 19.84], [5.602, 8.437, 21.85], [3.731, 2.867, 15.951], [0.021, 10.183, 20.037], [3.895, 8.415, 18.198], [4.162, 1.434, 20.321], [6.748, 10.184, 21.428], [5.273, 6.686, 20.036], [0.232, 5.6, 12.662], [2.215, 4.508, 13.578], [6.508, 4.8, 13.03], [1.279, 6.91, 18.602], [4.117, 10.38, 15.974], [4.671, 10.426, 10.62]]}, "structure_after_r2SCAN": {"cell_angstrom": [10.5, 10.5, 27.0], "elements": "Si O Si O Si O Si Si O O O Si O Si O O O Si O O O O Si O Si O O O O Si O O O O O O Si Si Si Si Si O O O O O Si O O O O O O O O O Si O O O Si Si O O O Si O Si O O Si Si O O Hf Hf O O Hf O Hf O O O O Hf Hf O Hf O Hf O O Hf O O O O O Hf O Hf O O O O Hf O O O O Hf O O Hf O O Hf Hf O O Hf O Hf Hf O Hf O O O Hf O O O Hf O O O O O O Hf Hf O Li Li O Li O Li", "tags": "010100001111110111111101100110010010111010000111100000100001010011010010121221122121122112221112211121211111221211112211122212121221221222121222111111", "positions_angstrom": [[3.743, 9.258, 7.244], [5.378, 3.78, 10.784], [0.996, 9.025, 6.403], [3.621, 1.879, 10.787], [5.669, 6.847, 7.41], [3.729, 0.395, 7.458], [1.188, 6.043, 6.083], [9.689, 3.949, 5.852], [6.174, 9.997, 10.939], [2.075, 8.524, 13.354], [8.919, 4.523, 12.218], [8.714, 1.347, 9.296], [1.769, 6.852, 9.826], [1.827, 5.296, 10.408], [6.398, 7.084, 8.835], [1.837, 5.269, 11.98], [4.622, 2.766, 13.055], [7.659, 5.569, 12.342], [0.389, 4.673, 9.863], [8.772, 0.198, 10.422], [8.16, 9.439, 12.675], [2.004, 2.337, 12.818], [3.985, 4.706, 6.205], [9.863, 2.212, 12.544], [3.476, 1.776, 12.426], [5.349, 4.508, 5.279], [6.988, 3.467, 7.113], [8.853, 2.743, 10.133], [3.666, 0.231, 12.809], [10.188, 5.199, 8.518], [9.614, 4.097, 7.479], [0.64, 10.529, 12.502], [8.946, 6.193, 8.802], [3.477, 3.138, 6.443], [-0.107, 8.0, 12.043], [4.702, 2.614, 8.525], [5.884, 3.447, 12.29], [7.674, 9.638, 11.019], [4.138, 3.199, 9.923], [4.295, 1.884, 7.14], [8.726, 2.961, 11.736], [2.595, 9.152, 6.095], [4.532, 5.652, 7.455], [8.241, 4.316, 5.147], [0.747, 9.041, 8.013], [3.005, 4.342, 9.741], [9.162, 8.178, 13.096], [8.196, 8.25, 10.325], [9.764, 8.522, 14.52], [8.18, 1.117, 6.108], [0.695, 7.567, 5.736], [9.844, 1.242, 8.118], [0.072, 10.287, 5.915], [0.232, 5.026, 5.266], [1.708, 9.249, 10.609], [2.716, 5.594, 5.68], [6.854, 4.629, 5.961], [5.634, 1.477, 6.328], [7.288, 1.22, 8.519], [7.223, 2.516, 12.202], [9.772, 1.103, 6.466], [0.642, 1.482, 13.168], [5.046, 8.304, 6.908], [3.22, 8.6, 8.637], [7.269, 5.875, 10.83], [7.746, 6.862, 9.661], [6.85, 6.189, 6.471], [1.743, 8.364, 9.24], [0.929, 5.877, 7.694], [10.278, 2.436, 5.668], [1.154, 9.064, 12.121], [7.044, 1.832, 7.023], [8.654, 0.392, 15.879], [2.25, 3.378, 19.788], [4.932, 1.914, 16.271], [1.001, 6.87, 21.375], [5.105, 5.125, 21.799], [5.598, 8.793, 14.025], [2.463, 10.358, 17.554], [-0.145, 5.121, 21.801], [1.002, 3.373, 21.375], [3.671, 1.639, 18.09], [7.5, 3.372, 19.789], [6.396, 1.375, 17.632], [0.562, 1.439, 14.74], [8.913, 8.62, 20.271], [6.252, 3.373, 21.375], [3.149, 7.554, 15.496], [2.366, 3.267, 17.567], [-0.143, 8.621, 21.795], [3.664, 8.625, 20.27], [4.779, 10.374, 19.985], [3.288, 5.093, 18.072], [1.014, 7.728, 15.305], [1.172, 1.417, 17.588], [-0.143, 1.623, 21.798], [7.499, 6.876, 19.788], [8.894, 1.672, 18.15], [8.354, 6.459, 15.83], [7.124, 9.936, 14.677], [2.298, 5.126, 21.747], [7.581, 7.059, 17.471], [-0.473, 6.869, 19.985], [6.03, 0.979, 14.816], [1.184, 9.28, 16.538], [8.509, 5.154, 18.081], [7.78, 10.404, 17.658], [0.442, 5.78, 14.451], [-0.47, 3.373, 19.985], [2.248, 10.372, 19.787], [8.735, 8.617, 18.2], [8.914, 5.121, 20.272], [8.734, 3.361, 16.014], [5.683, 6.675, 17.237], [-0.401, 1.847, 16.395], [0.613, 3.724, 16.765], [7.549, 1.626, 21.746], [1.0, 10.371, 21.372], [3.807, 9.314, 14.34], [0.598, 6.594, 16.888], [6.859, 9.061, 16.47], [8.914, 1.623, 20.271], [5.106, 1.623, 21.8], [6.25, 6.874, 21.374], [7.47, 3.295, 17.614], [2.299, 8.623, 21.745], [3.817, 6.864, 17.284], [2.298, 1.625, 21.74], [8.246, 6.852, 13.08], [7.546, 5.124, 21.743], [3.664, 5.124, 20.272], [5.895, 3.644, 16.596], [7.549, 8.624, 21.747], [7.498, 10.374, 19.79], [9.867, 5.194, 16.048], [4.778, 3.373, 19.986], [2.249, 6.873, 19.788], [5.107, 8.626, 21.798], [3.297, 3.04, 15.879], [-0.475, 10.372, 19.985], [3.504, 8.624, 18.168], [3.666, 1.623, 20.269], [6.252, 10.373, 21.376], [4.778, 6.875, 19.984], [0.131, 5.682, 12.592], [2.038, 4.562, 13.669], [6.383, 4.827, 13.01], [0.77, 7.18, 18.55], [3.697, 10.53, 15.915], [4.452, 10.31, 10.902]]}, "run_times": ["melt and quench of 2 cells with the learned potential PET-MAD, 64 runs (150 atoms): 2,123 to 4,184 s each on 4 vCPUs (AMD EPYC, Intel Xeon).", "r²SCAN relaxation, 127 runs (150 atoms): 63 to 584 s each on 16 vCPUs (AMD EPYC, Intel Xeon).", "HSE06 single point, 4 runs (150 atoms): 293 to 664 s each on 16 vCPUs (AMD EPYC)."]}